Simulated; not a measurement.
{"fragment": "CH3CH2CH2CH2", "formula": "C4H9", "face": "Ru(10-11)", "about": "Part of a network of reactions for the thermal atomic layer deposition of Ru on itself. The slab was cut from the crystal at rev-vdW-DF2's lattice (a = 2.711, c = 4.276 Å), and is 6.5 Å thick, with its lowest 50% of atoms held. In rev-vdW-DF2 its surface energy is 10% above that of the lowest face that was tried, (0001). In rev-vdW-DF2's tests of this slab with Cl, CO and an adatom, a finer k-mesh than the energies' moved an energy of adsorption by up to 0.02 eV (1.0%), a wider cell (where the site was the same) by 0.008 eV (0.4%), and more held layers by 0.09 eV (4.8%), where the percentages are of those energies' mean size.", "method": "Plane-wave PAW DFT. rev-vdW-DF2 made the structures and vibrations, from starts that learned potentials proposed, and r²SCAN+rVV10, optB88-vdW and RPBE are single points on those structures. optB88-vdW is close kin to rev-vdW-DF2, so their agreement shows little, and RPBE has no dispersion, so it binds large fragments too weakly. A star marks what is adsorbed. Each fragment is alone in its cell on a clean face, where a film that grows is crowded and rough. Energies are electronic, with no zero-point energy unless they say so. The slab is Ru56, with its lowest 28 atoms held, in a cell of 0.93 nm² by 25 Å, with a dipole correction. Its k-mesh is 2×2 shifted for structures and 3×3 for energies, which are extrapolated from a Gaussian smearing of 0.2 eV. Each energy had a search for lower electronic states. rev-vdW-DF2's also tested for a magnet, and the other methods have spin only where it found one. Free molecules and solids were relaxed in rev-vdW-DF2 too, in cells and meshes of their own, and each method has one cutoff for them and the slab. Atoms count as bonded within 1.22 times the sum of their covalent radii plus 0.1 Å, and hollows of different stacking aren't told apart. Wavenumbers are with the slab held still, so by the reduced mass the stretch of a bond to one of its atoms is too low, by up to about half where that atom is much the lighter.", "search": "The learned potential PET-MAD relaxed 112 starts, which were made by docking it at random sites. It then tried 64 changes to the lowest. Another learned potential relaxed 144 more starts. DFT relaxed 5 of the proposed structures.", "known_errors": ["Against 9 binding energies of H, O and small molecules on Ru, Rh and Ir, derived from measurements, the mean absolute error was 0.33 eV (29% of the mean size) in rev-vdW-DF2, 0.49 (43%) in r²SCAN+rVV10, 0.33 (29%) in optB88-vdW and 0.29 (25%) in RPBE. In rev-vdW-DF2, all of them were too strong. RPBE's error is mostly that of NH₃ and two alkanes, which it binds too weakly or not at all. In rev-vdW-DF2, 7 differences between them of over 0.2 eV (0.61 on average) were 25% off, and 100% had the right sign. So rev-vdW-DF2 missed our pass mark (0.2 eV and 25%, with differences under 50% off and 85% right in sign). Trends between faces are barely tested. No measured case had a halogen, a precursor or a large ligand, or was on Mo or a compound.", "A random 75 early fragments were searched again, about three times as hard and from another seed. In rev-vdW-DF2 that found a state over 0.1 eV lower (3% of a mean formation energy) in 6 of them, by at most 0.8 eV. The larger ones among them had had about 50 to 65 starts on PET-MAD, where later ones have 112."], "formation_energy_eV": {"reaction": "4 CH4(g) → CH3CH2CH2CH2* + 3.5 H2(g)", "rev-vdW-DF2": 1.55, "r²SCAN+rVV10": 1.6, "optB88-vdW": 1.65, "RPBE": 3.13, "range": "1.58 eV, 80% of their mean size (0.10 eV without RPBE)", "signs": "agree"}, "in_rev-vdW-DF2": {"bonded": "C to 3 Ru; C to 1 Ru; H to 1 Ru", "bonds_to_the_slab_Å": {"C1–Ru(s)": [2.25, 2.29, 2.3], "C4–Ru(s)": [2.41], "H6–Ru(s)": [1.9]}, "own_bonds_Å": {"C1–H2": 1.14, "C1–C4": 1.53, "C4–H6": 1.18, "C4–C7": 1.53, "C7–C10": 1.52}, "bader_charge_e": -0.24, "bader_charges_e": {"C1": -0.34, "C4": -0.01, "C7": 0.06, "C10": 0.03}, "work_function_eV": {"clean": 5.2, "with_it": 4.27}, "d_band_centre_of_the_bonded_atoms_when_clean_eV": -1.38, "largest_move_of_a_slab_atom_Å": 0.08, "wavenumbers_cm-1": "40 52 117 138 183 227 281 322 344 474 539 677 805 845 951 1022 1029 1048 1112 1139 1198 1223 1253 1266 1315 1362 1411 1433 1441 1551 2143 2507 2576 2865 2893 2938 2952 2977 3016", "poses_and_their_eV_above_it_on_the_structures_mesh": [["C to 3 Ru; C to 1 Ru; H to 1 Ru", 0.0], ["C to 3 Ru; H to 1 Ru (×2); C to 1 Ru", 0.03], ["C to 3 Ru; C to 1 Ru; H to 1 Ru", 0.2], ["C to 2 Ru; H to 1 Ru", 0.27], ["C to 2 Ru; H to 1 Ru (×2); C to 1 Ru", 0.28]], "structure_Å": "C1 0.00 0.00 1.62; H2 0.42 1.01 1.96; H3 -1.11 0.10 1.84; C4 0.60 -1.14 2.45; H5 1.36 -0.73 3.14; H6 1.28 -1.89 1.85; C7 -0.42 -2.01 3.17; H8 -0.88 -1.41 3.98; H9 -1.24 -2.25 2.46; C10 0.18 -3.30 3.72; H11 -0.57 -3.89 4.26; H12 0.57 -3.92 2.90; H13 1.01 -3.09 4.41; Ru(s) -1.34 -0.01 -0.24; Ru(s) 0.89 1.39 0.02; Ru(s) 0.90 -1.36 0.07"}, "run_times": ["a search for a fragment's poses with the learned potential PET-MAD (69 atoms): 324 s on 16 vCPUs (Intel Xeon).", "relaxations with a learned potential, and not DFT (69 atoms): 21 s on one shared H100.", "rev-vdW-DF2 relaxation of a slab, 6 runs (56 to 69 atoms): 27 to 479 s each on 16 vCPUs (AMD EPYC, Intel Xeon).", "rev-vdW-DF2 single point on a slab, with a search for lower electronic states, 3 runs (56 to 69 atoms): 19 to 797 s each on 16 vCPUs (AMD EPYC).", "r²SCAN+rVV10 single point on a slab, with a search for lower electronic states, 2 runs (56 to 69 atoms): 107 to 547 s each on 16 vCPUs (AMD EPYC, Intel Xeon).", "optB88-vdW single point on a slab, with a search for lower electronic states, 2 runs (56 to 69 atoms): 64 to 68 s each on 16 vCPUs (AMD EPYC, Intel Xeon).", "RPBE single point on a slab, with a search for lower electronic states, 2 runs (56 to 69 atoms): 29 to 112 s each on 16 vCPUs (AMD EPYC, Intel Xeon).", "rev-vdW-DF2 force constants of an adsorbate by finite differences in the DFT code, 3 runs (69 atoms): 329 to 1,017 s each on 16 vCPUs (AMD EPYC, Intel Xeon)."]}